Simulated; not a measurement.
{"formula": "MoSe2", "space_group": "P6_3/mmc", "property": "orbital make-up of the electronic states", "method": {"name": "r²SCAN+rVV10, with Löwdin's projections of the states", "program": "our DFT code", "known_error": "In our tests on 61 crystals, our DFT code and VASP agreed within 0.05 eV on a centre and 1 point on a share nine times in ten, but another choice of orbitals often changes a share by 10 to 60% of itself, and typically moves a centre by 0.1 eV, or by 0.3 for an early metal's d and 0.7 for a metal's p."}, "notes": ["Our DFT code projects the states on free atoms' orbitals, made orthogonal by Löwdin's method, and our own script averages over energy, so counts and shares are approximate.", "A shell's centre is the mean energy of the middle 80% of its filled states, over all its element's atoms, and its marks are the means around their 10% and 90% points. Its count includes its share of the bonds, so a formally empty shell has one too.", "Energies are from the valence-band top, and states are counted down to −17 eV. A shell may have gaps between its marks, so its centre is a mean and needn't be a level. Weight in a distant band can pull a mark far out, and the centre too.", "The shares of the highest filled and the lowest empty state are means over any states that are degenerate with them. Those within 0.3 eV can differ, since a flatter band nearby can outweigh that state.", "The rest of the states lies in shells that aren't named, such as most elements' outer s, or in no orbital, as between the atoms. Most metals' empty p shells aren't projected on, so their neighbours' counts and shares take in part of that weight.", "These states are calculated without spin–orbit coupling, which would split Se 4p."], "caution": "The crystal's structure or ground state is in some doubt; see the notes after the results.", "structure": {"cell": {"a": 3.305, "c": 13.092}, "sites": [["Mo", "2c", "1/3", "2/3", 0.25], ["Se", "4f", "1/3", "2/3", 0.6234]], "relaxed_in": "r²SCAN+rVV10", "starting_structure": "a calculated one from the Materials Project"}, "values": {"filled_shells": {"Mo 4d": {"electrons_per_atom": 5.2, "centre_eV": -3.0, "lower_mark_eV": null, "upper_mark_eV": -0.9}, "Se 4p": {"electrons_per_atom": 4.2, "centre_eV": -3.52, "lower_mark_eV": -5.7, "upper_mark_eV": -1.4}}, "shares_within_0.3_eV_of_the_valence_band_top_percent": {"Mo 4d": 61, "Se 4p": 32, "the rest": 7}, "shares_within_0.3_eV_of_the_conduction_band_bottom_percent": {"Mo 4d": 65, "Se 4p": 29, "the rest": 6}, "shares_of_the_highest_filled_state_percent": {"Mo 4d": 63, "Se 4p": 30, "the rest": 7}, "shares_of_the_lowest_empty_state_percent": {"Mo 4d": 58, "Se 4p": 35, "the rest": 7}}, "ground_state": {"method": "r²SCAN+rVV10", "program": "our DFT code", "energy_above_hull_meV_per_atom": 0, "magnetic_order": "none"}, "notes_on_the_results": {"notes": ["Part of Mo 4d lies far down, among the s bands, which pull its lower mark down to −7.5 eV, so that isn't given as a value.", "The remaining notes are on the crystal's structure and ground state.", "At its size, the gap in r²SCAN+rVV10 is typically 20 to 40% too narrow, by our tests, and can be under half the real one."]}, "run_times": {"this_property": ["Our DFT code, r²SCAN+rVV10 single point with density of states (6 atoms, 300 k-points, 1,805-point k-mesh for the density of states): 12 s on 16 vCPUs (Intel Xeon)."]}}